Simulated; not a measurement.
{"formula": "CaAu5In", "space_group": "I-4m2", "property": "relaxed structure and formation energy", "method": {"name": "r²SCAN", "program": "dft", "known_error": "On alloys and other crystals with few anions or none in our tests, it missed measured formation enthalpies by 0.05 eV per atom and volumes by 1.5% on average. Its competing phases and elements may have used any of our builds. Put on one zero, their energies agreed within 0.13 meV per atom in nine of ten, but about one magnetic run in fifty ended in another state."}, "notes": ["A learned potential took the relaxation's first steps, and DFT finished it. No distortion of lower symmetry was looked for, except any that an order of spins or orbitals brings, so the crystal may be unstable against one.", "The values with spin–orbit coupling rest on a further run, with no atom moved. All the others leave it out.", "The hull is built from a list of measured and predicted phases of these elements, in the same method. Most of those were relaxed by a learned potential and then loosely by DFT, which in a few left the potential's cell as it was.", "In our tests the cohesive energies of 22 transition metals missed by 0.4 eV per atom on average, and a compound carries its elements' errors in proportion.", "The states at the Fermi level are averaged over about 0.1 eV.", "A label such as Au1 counts that element's sites, in the structure's order.", "The formation energy is relative to fcc Ca, fcc Au and tetragonal In.", "Our list of phases has no other structure of this formula, so none was compared."], "values": {"formation_energy_eV_per_atom": -0.465, "energy_above_hull_meV_per_atom": 0, "cohesive_energy_eV_per_atom": 3.55, "band_gap_eV": 0.0, "states_at_fermi_level_per_eV_per_atom": 0.31, "unenhanced_sommerfeld_coefficient_mJ_per_K2_per_mol_of_atoms": 0.72, "density_g_per_cm3": 13.48, "volume_Å3_per_atom": 20.06, "magnetic_order": "none", "formation_energy_with_spin_orbit_eV_per_atom": -0.468, "band_gap_with_spin_orbit_eV": 0.0, "states_at_fermi_level_with_spin_orbit_per_eV_per_atom": 0.31, "dimensions_of_bonding": 3, "is_polar": false, "nearest_neighbours_Å": {"Au–In": 2.72, "Au–Au": 2.81, "Ca–Au": 3.09}, "neighbours": {"Ca": "12 Au (4 at 3.09 and 8 at 3.37 Å)", "Au1": "2 In at 2.72 Å and 8 Au at 2.93 Å", "Au2": "6 Au (2 at 2.81, 2 at 2.93 and 2 at 2.94 Å), 2 In at 2.93 Å and 3 Ca (1 at 3.09 and 2 at 3.37 Å)", "In": "10 Au (2 at 2.72 and 8 at 2.93 Å)"}, "shortest_distances_of_other_pairs_Å": {"Ca–In": 3.84}, "lowest_mixture_of_other_formulas": [{"formula": "Ca2Au7", "space_group": "Cmcm", "share_of_atoms": 0.514, "formation_energy_eV_per_atom": -0.571, "structure_is_by_analogy": true}, {"formula": "AuIn", "space_group": "Cmcm", "share_of_atoms": 0.286, "formation_energy_eV_per_atom": -0.28, "structure_is_from": "our own calculations"}, {"formula": "CaAu6", "space_group": "C2/c", "share_of_atoms": 0.2, "formation_energy_eV_per_atom": -0.388, "structure_is_from": "OQMD"}], "energy_above_that_mixture_meV_per_atom": -14}, "structure": {"cell": {"a": 7.181, "c": 5.445}, "sites": [["Ca", "2a", 0, 0, 0], ["Au", "2c", 0, 0.5, 0.25], ["Au", "8g", 0.3044, 0.3044, 0], ["In", "2d", 0, 0.5, 0.75]], "relaxed_in": "r²SCAN", "before_relaxation": {"source": "a calculated one, made by putting other elements into a structure from the Materials Project or the Crystallography Open Database and relaxing it with the learned potential PET-OMat", "space_group": "I-4m2", "cell": {"a": 7.254, "c": 5.497}, "sites": [["Ca", "2a", 0, 0, 0], ["Au", "2c", 0, 0.5, 0.25], ["Au", "8g", 0.305, 0.305, 0], ["In", "2d", 0, 0.5, 0.75]]}}, "notes_on_the_results": {"notes": ["The relaxed crystal is itself among the listed phases, one built by analogy with a form of SrAu₅In.", "No lower state came from starting with parallel spins."]}, "run_times": {"relaxation_and_ground_state": ["r²SCAN single point, 5 runs (7 atoms): from 9 s (256 k-points, light settings) to 21 s (256 k-points, spin-polarised, light settings) on 4 vCPUs (AMD EPYC), summing to 74 s.", "r²SCAN relaxation (7 atoms, 256 k-points, 6 steps): 20 s on 4 vCPUs (AMD EPYC).", "r²SCAN relaxation (7 atoms, 9×9×9 k-mesh, 4 steps): 14 s on 16 vCPUs (AMD EPYC).", "r²SCAN single point with band energies (7 atoms, 7×7×7 k-mesh, bands at 150 k-points): 34 s on 4 vCPUs (AMD EPYC).", "r²SCAN single point with density of states (7 atoms, 6×6×6 k-mesh, 12×12×12 k-mesh for the density of states): 27 s on 4 vCPUs (AMD EPYC).", "r²SCAN+SOC single point with density of states (7 atoms, 6×6×6 k-mesh, 12×12×12 k-mesh for the density of states): 32 s on 16 vCPUs (AMD EPYC).", "Together these used 23 vCPU-minutes."]}}